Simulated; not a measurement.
{"formula": "Bi2WO6", "space_group": "Aea2", "property": "core-level binding energy in X-ray photoemission", "of": {"line": "W 4f7/2"}, "method": {"name": "HSE06 without the valence electrons' spin–orbit coupling, with a core electron taken out of one atom in a supercell of 72 atoms, and the valence electrons relaxed (ΔSCF)", "program": "dft", "known_error": "In our tests without moments, this calculation in HSE06 put 15 measured lines of elements past Ti too low by 0.4 to 2.8 eV, so only differences between one element's crystals should be set against measurements."}, "notes": ["The hole leaves the supercell charged. The DFT code adds 0.36 eV for its periodic images, with the electrons' permittivity of 5.5 to 5.7 that it gives in r²SCAN.", "Counted from the valence band's top, an energy tells as much of that top as of the atom's charge, and a spectrum that is counted from the Fermi level would lie higher.", "The energies are the calculation's own, with no measured line to set their scale. In the supercell, the DFT code's search for a lower state of the electrons was off. Satellites, vibrations and surfaces are left out."], "values": {"binding_energy_from_the_valence_band_top_eV": 32.77, "counted_from": "the valence band's top"}, "structure": {"cell": {"a": 5.497, "b": 16.555, "c": 5.518}, "sites": [["Bi", "8b", 0.0246, 0.1733, 0], ["W", "4a", 0, 0, 0.4634], ["O", "8b", 0.0776, 0.1071, 0.3889], ["O", "8b", 0.2342, 0.2495, 0.7132], ["O", "8b", 0.2433, 0.4794, 0.1707]], "relaxed_in": "r²SCAN", "starting_structure": "a calculated one from the Materials Project"}, "ground_state": {"method": "r²SCAN", "program": "dft", "energy_above_hull_meV_per_atom": 0, "magnetic_order": "none"}, "notes_on_the_results": {"notes": ["The same calculation in plain r²SCAN gives 33.60 eV. Part of that difference is the core's own, and alike in all of the element's crystals.", "The remaining notes are on the crystal's structure and ground state.", "Without spin–orbit coupling, a wide gap in r²SCAN of an oxide of Bi is typically within about 10% of the measured edge of absorption."]}, "run_times": {"this_property": ["HSE06 single point (18 atoms, 24 k-points): 32 s on 16 vCPUs (AMD EPYC).", "r²SCAN DFPT permittivity and Born charges with their ground state (18 atoms, 72 k-points, further k-points of its own for the field's response): 20 s on 16 vCPUs (AMD EPYC).", "pydefect, image-charge correction: 2 s on 4 vCPUs (AMD EPYC).", "HSE06 ΔSCF core-level binding energy from a ground state and a spin-polarised core-hole run (72 atoms, 6 k-points): 19 min on 32 vCPUs (AMD EPYC).", "r²SCAN single point (18 atoms, 24 k-points): 20 s on 4 vCPUs (AMD EPYC).", "r²SCAN ΔSCF core-level binding energy from a ground state and a spin-polarised core-hole run (72 atoms, 6 k-points): 90 s on 16 vCPUs (Intel Xeon).", "Together these used 11 vCPU-hours."]}}